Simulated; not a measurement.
{"formula": "Y4N2S3", "space_group": "Pnnm", "property": "band gap under pressure", "method": {"name": "r²SCAN, from cells of slightly less and more volume with the shape and atoms relaxed, at 0 K", "program": "dft", "known_error": "In our tests of r²SCAN on nine mostly stiff crystals without moments, the gap's dE/d ln V was on average 1.0 eV from the measured one and its dE/dP 7 meV per GPa, though a soft crystal's error per GPa can be many times that."}, "notes": ["The remaining notes are on the crystal's structure and ground state.", "The gap in r²SCAN is typically 20 to 30% too narrow, by our tests."], "caution": "Some of these results are doubtful; see the notes after them.", "values": {"gap_slope_with_pressure_meV_per_GPa": 2.1, "gap_slope_with_log_volume_eV": -0.13, "least_direct_gap_slope_with_log_volume_eV": -0.39, "hydrostatic_bulk_modulus_GPa": 65.0}, "structure": {"cell": {"a": 6.567, "b": 14.654, "c": 3.807}, "sites": [["Y", "4g", 0.213, 0.4366, 0], ["Y", "4g", 0.2849, 0.1552, 0], ["N", "4g", 0.1231, 0.5835, 0], ["S", "2a", 0, 0, 0], ["S", "4g", 0.2974, 0.7972, 0]], "relaxed_in": "r²SCAN", "starting_structure": "a calculated one from the Materials Project"}, "ground_state": {"method": "r²SCAN", "program": "dft", "energy_above_hull_meV_per_atom": 42, "band_gap_eV": 1.5, "magnetic_order": "none"}, "notes_on_the_results": {"notes": ["With 2% less and more volume (steps of 0.02 in ln V), and the shape and atoms relaxed, the pressure changes by +1.29 and −1.31 GPa, which is a bulk modulus of 65.0 GPa. Each 1% of volume changes a by 0.82%, b by 0.05% and c by 0.13%.", "The r²SCAN gap changes by +2 meV when squeezed and by −3 meV when stretched, so dE/d ln V is −0.13 eV and dE/dP is 2.1 meV per GPa.", "The least direct gap changes by +9 meV when squeezed and by −6 meV when stretched, so its dE/d ln V is −0.39 eV and its dE/dP is 6.0 meV per GPa.", "A slope of under 1 eV in the volume is within the method's error, so even its sign is unsure.", "The remaining notes are on the crystal's structure and ground state.", "The crystal lies 42 meV per atom above another structure of this formula, one from the Materials Project in space group C2/m."]}, "run_times": {"this_property": ["r²SCAN relaxation in a fixed cell, 8 runs (18 atoms, 112 k-points): from 12 s (2 steps) to 24 s (5 steps) on 16 vCPUs (AMD EPYC), summing to 2.3 min.", "r²SCAN single point with band energies, 3 runs (18 atoms, 24 k-points, bands at 38 k-points): 9 to 10 s each on 16 vCPUs (AMD EPYC), summing to 28 s.", "Together these used 45 vCPU-minutes."]}}